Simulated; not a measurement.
{"formula": "K2NpTe3", "space_group": "C2/m", "property": "altermagnetism and spin splitting", "method": {"name": "r²SCAN+rVV10", "program": "dft", "known_error": "Its classing of a given order agreed with a second analysis for all 137 antiferromagnets in our tests, so it is as sure as the calculated order and structure."}, "notes": ["These values belong to the calculated collinear order, which may well not be the real one, and another order would have others.", "The values leave out spin–orbit coupling.", "The remaining notes are on the crystal's structure and ground state.", "A partly filled 5f shell has several states in r²SCAN, and a calculation can end in one that is up to 0.1 eV per atom above the lowest, with another gap and another ranking of the magnetic orders.", "The moments on neptunium are the spins alone, without the orbital moment, which opposes the spin and is usually as large or larger. The real moments on neptunium, and their order, may be quite different, or they may vanish.", "With moments on an open 5f shell, the gap in r²SCAN+rVV10 was typically one to two thirds of HSE06's in our tests, both without spin–orbit coupling, which may narrow them.", "With spin–orbit coupling a gap in r²SCAN+rVV10 is usually too narrow, so it needn't be nearer the real one than the gap without.", "r²SCAN+rVV10 can choose the wrong magnetic order, or give one to a crystal that really has none."], "values": {"is_altermagnet": false, "largest_spin_moment_within_a_sphere_μB": 3.3}, "structure": {"cell": {"a": 8.027, "b": 13.904, "c": 8.461, "beta": 108.58}, "sites": [["K", "2a", 0, 0, 0], ["K", "2d", 0, 0.5, 0.5], ["K", "4g", 0, 0.3464, 0], ["Np", "4h", 0, 0.168, 0.5], ["Te", "4i", 0.2055, 0, 0.7115], ["Te", "8j", 0.2428, 0.1837, 0.2833]], "relaxed_in": "r²SCAN+rVV10", "starting_structure": "a calculated one from the Alexandria database"}, "ground_state": {"method": "r²SCAN+rVV10", "program": "dft", "energy_above_hull_meV_per_atom": 0, "magnetic_order": "antiferromagnetic"}, "notes_on_the_results": {"notes": ["In the calculated order, spins are opposed in all of the Np–Np pairs at 4.62 Å and in all at 4.67 Å. The real crystal's pattern can be another.", "It isn't an altermagnet, since an inversion takes one spin's atoms to the other's, which makes the two spins' bands the same at every k-point. None of the orders that were searched is one."]}}